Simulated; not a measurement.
{"formula": "Ag3Te2", "space_group": "P-42_1m", "property": "band gap", "method": {"name": "HSE06, without phonons or spin–orbit coupling", "program": "dft", "known_error": "In our tests HSE06 closed several narrow gaps, of up to 0.3 eV, and an optical one of 0.75 eV. A zero can also be false where the real crystal has a lower symmetry."}, "notes": ["The calculation keeps the crystal's symmetry, so it could miss a gap that needs orbitals or charges to order, or atoms to pair."], "values": {"band_gap_eV": 0.0, "band_gap_with_spin_orbit_eV": null}, "structure": {"cell": {"a": 6.953, "c": 5.267}, "sites": [["Ag", "2a", 0, 0, 0], ["Ag", "4e", 0.1479, 0.6479, 0.2252], ["Te", "4e", 0.2535, 0.7535, 0.721]], "relaxed_in": "r²SCAN+rVV10", "starting_structure": "a calculated one, made by putting other elements into a structure from the Materials Project or the Crystallography Open Database and relaxing it with the learned potential PET-OMat"}, "ground_state": {"method": "r²SCAN+rVV10", "program": "dft", "energy_above_hull_meV_per_atom": 37, "band_gap_eV": 0.0, "band_gap_with_spin_orbit_eV": 0.0, "magnetic_order": "none"}, "notes_on_the_results": {"notes": ["HSE06 with spin–orbit coupling wasn't run, since so plain a metal would have no gap with it either."]}, "run_times": {"this_property": ["HSE06 single point with band energies (10 atoms, 54 k-points, bands at 9 k-points): 1.9 min on 16 vCPUs (AMD EPYC).", "HSE06 single point (10 atoms, 54 k-points): 26 s on 16 vCPUs (AMD EPYC).", "Together these used 37 vCPU-minutes."]}}